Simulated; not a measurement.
{"formula": "GeS", "space_group": "P3m1", "property": "band gap", "method": {"name": "HSE06, without phonons or spin–orbit coupling, but for the values that name the coupling", "program": "dft", "known_error": "In our tests on 150 semiconductors to which it gave 1 to 4 eV, HSE06 missed the measured gap by 0.3 eV on average, and was up to about 1 eV too narrow in ionic ones."}, "values": {"band_gap_eV": 1.16, "gap_type": "indirect", "valence_top_at": "A", "conduction_bottom_at": "H", "least_direct_gap_eV": 2.48, "least_direct_gap_at": "A", "band_gap_with_spin_orbit_eV": 1.12}, "measured": ["Measured on GeS (orthorhombic, Pnma): band gap 1.74 eV (4.2 K).", "Measured on GeS (phase not stated): band gap 1.65 eV (direct).", "Measured on GeS (Pnma): band gap 1.59 eV (single crystal, room-temperature absorption).", "Measured on GeS (Pnma): smallest direct gap 1.7 eV (single crystal, 20 K, photoreflectance).", "Measured on GeS (Pnma): smallest direct gap 1.6 eV (single crystal, room-temperature absorption)."], "structure": {"cell": {"a": 3.469, "c": 4.555}, "sites": [["Ge", "1a", 0, 0, 0], ["S", "1b", "1/3", "2/3", 0.2957]], "relaxed_in": "r²SCAN+rVV10", "starting_structure": "a calculated one from the Alexandria database"}, "ground_state": {"method": "r²SCAN+rVV10", "program": "dft", "energy_above_hull_meV_per_atom": 86, "band_gap_eV": 0.73, "magnetic_order": "none"}, "notes_on_the_results": {"notes": ["The gap with spin–orbit coupling is HSE06's, less the 0.04 eV that the coupling takes from the gap in r²SCAN on this structure.", "The remaining notes are on the crystal's structure and ground state.", "Another structure of this formula, a measured one (COD 2107064) in space group Pnma, lies 66 meV per atom below the crystal."]}, "run_times": {"this_property": ["HSE06 single point with band energies (2 atoms, 384 k-points, bands at 3 k-points): 12 s on 16 vCPUs (AMD EPYC).", "r²SCAN single point, 2 runs (2 atoms): 4 s (240 k-points) and 6 s (864 k-points) on 4 vCPUs (AMD EPYC).", "r²SCAN single point with band energies, 2 runs (2 atoms, 525 k-points): 5 s (bands at 7 k-points) and 8 s (bands at 251 k-points) on 4 vCPUs (AMD EPYC).", "r²SCAN+SOC single point with band energies (2 atoms, 384 k-points, with a search for the band edges over many further k-points): 16 s on 4 vCPUs (AMD EPYC).", "Together these used 5.8 vCPU-minutes.", "Of these, the runs added for a study of the band edges with spin–orbit coupling (methods run: r²SCAN, r²SCAN+SOC) used 2.6 vCPU-minutes.", "A calculation may also rest on runs that weren't added for it."]}}